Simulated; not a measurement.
{"formula": "LaAgCu2F8", "space_group": "I-4", "property": "band gap and magnetic moments under pressure", "method": {"name": "r²SCAN, from cells of slightly less and more volume with the shape and atoms relaxed, at 0 K", "program": "dft", "known_error": "In our tests of r²SCAN on nine mostly stiff crystals without moments, the gap's dE/d ln V was on average 1.0 eV from the measured one and its dE/dP 7 meV per GPa, though a soft crystal's error per GPa can be many times that, and those tests say nothing of a magnet's slopes."}, "notes": ["The remaining notes are on the crystal's structure and ground state.", "r²SCAN can choose the wrong magnetic order, or give one to a crystal that really has none."], "caution": "Some of these results are doubtful; see the notes after them.", "structure": {"cell": {"a": 5.692, "c": 10.18}, "sites": [["Ag", "2a", 0, 0, 0], ["La", "2c", 0, 0.5, 0.25], ["Cu", "2b", 0, 0, 0.5], ["Cu", "2d", 0, 0.5, 0.75], ["F", "8g", 0.1172, 0.2984, 0.4541], ["F", "8g", 0.1398, 0.7918, 0.7898]], "relaxed_in": "r²SCAN", "starting_structure": "a calculated one from the Alexandria database"}, "values": {"gap_slope_with_pressure_meV_per_GPa": null, "gap_slope_with_log_volume_eV": null, "least_direct_gap_slope_with_log_volume_eV": null, "log_moment_slope_with_log_volume": -0.14, "hydrostatic_bulk_modulus_GPa": 38.2}, "ground_state": {"method": "r²SCAN", "program": "dft", "energy_above_hull_meV_per_atom": 92, "band_gap_eV": 1.32, "magnetic_order": "ferromagnetic", "kind_of_order_is_decided_in_this_method": false}, "notes_on_the_results": {"notes": ["With 2% less and more volume (steps of 0.02 in ln V), and the shape and atoms relaxed, in the same magnetic order, the pressure changes by +0.73 and −0.80 GPa, which is a bulk modulus of 38.2 GPa. Each 1% of volume changes a by 0.00% and c by 1.00%.", "The r²SCAN gap changes by +6 meV when squeezed and by −49 meV when stretched. Those make no single slope. The squeezed side alone gives a dE/d ln V of −0.32 eV and the stretched side −2.47, and neither counts as a result.", "The least direct gap changes by +72 meV when squeezed and by −82 meV when stretched. Those make no single slope. The squeezed side alone gives a dE/d ln V of −3.58 eV and the stretched side −4.10, and neither counts as a result.", "The integral of the spin density's size, which is 0.18 μB per atom, changes by +0.27% when squeezed and by −0.29% when stretched, so d ln m/d ln V is −0.14. The net moment doesn't change.", "The remaining notes are on the crystal's structure and ground state.", "The magnetic order is undecided, since the lowest states are too close to rank with confidence.", "The gap depends on the order: in r²SCAN and on the same k-points, another state, with opposed spins and no net moment, has a gap that is 0.12 eV wider.", "Without a U, the gap in r²SCAN of a compound with moments on an open d shell can be several times too narrow."]}, "run_times": {"this_property": ["r²SCAN relaxation in a fixed cell, 5 runs (12 atoms, 245 k-points, spin-polarised): from 16 s (2 steps) to 28 s (4 steps) on 16 vCPUs (AMD EPYC), summing to 1.8 min.", "r²SCAN single point with band energies, 3 runs (12 atoms, 245 k-points, bands at 46 k-points, spin-polarised): 13 to 17 s each on 16 vCPUs, summing to 44 s.", "Together these used 40 vCPU-minutes."]}}